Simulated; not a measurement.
{"formula": "Sr6AmO8", "space_group": "Fm-3m", "property": "magnetic ground state among collinear orders", "method": {"name": "r²SCAN", "program": "dft", "known_error": "On compounds of Ce, Yb and the actinides in our tests, it told rightly whether a magnet has a net moment or is an antiferromagnet in 29 of 41, and gave moments to 30 of 43 that have no magnetic order."}, "notes": ["The moments are spins alone, and a site's is that within a sphere whose radius is about 0.4 of its atom's shortest bond.", "A label such as O2 counts that element's sites, in the structure's order.", "The values with spin–orbit coupling rest on a further run, with no atom moved and the spins started along c. All the others leave it out.", "Nearly all the compounds of Am from which the hull is built are copies of like elements' compounds, so a missing competing phase is likelier than usual.", "A partly filled 5f shell has several states in r²SCAN, and a calculation can end in one that is up to 0.1 eV per atom above the lowest, with another gap and another ranking of the magnetic orders. In our tests against measurement, r²SCAN bound trivalent americium too weakly, by about 0.8 eV for each Am atom, and tetravalent by 0.4. So it can make americium divalent where it really isn't.", "The moments on americium are the spins alone, without the orbital moment, which opposes the spin and is usually as large or larger. The real moments on americium, and their order, may be quite different, or they may vanish.", "r²SCAN puts the filled 5f levels of americium too high and the empty ones too low, so the real gap may be much wider than r²SCAN's, as it was by 1.5 to 2 eV in our tests of three dioxides."], "caution": "Some of these results are doubtful; see the notes after them.", "structure": {"cell": {"a": 10.257}, "sites": [["Sr", "24d", 0, 0.25, 0.25], ["Am", "4a", 0, 0, 0], ["O", "8c", 0.25, 0.25, 0.25], ["O", "24e", 0.2186, 0, 0]], "relaxed_in": "r²SCAN", "starting_structure": "a guess, made by putting other elements into another crystal's structure, with its cell estimated from like compounds, by learned potentials and a fit to DFT's volumes"}, "values": {"magnetic_order": "ferromagnetic", "kind_of_order_is_decided_in_this_method": true, "net_moment_μB_per_formula_unit": 5.0, "magnetisation_T": 0.22, "site_moments_μB": {"Am": 4.6, "O2": [-0.01, -0.05]}, "with_spin_orbit": {"sizes_of_spin_moments_μB": {"Am": 4.39}, "net_spin_moment_μB_per_formula_unit": 4.84}, "without_it_on_the_same_k_points": {"sizes_of_spin_moments_μB": {"Am": 4.6}, "net_spin_moment_μB_per_formula_unit": 5.0}, "list_of_orders_from_another_structure_or_filling": [{"order": "parallel spins", "energy_meV_per_magnetic_atom": 0}, {"order": "spins opposed in half of the Am–Am pairs at 7.23 Å and half at 7.27 Å", "energy_meV_per_magnetic_atom": 2.0}, {"order": "spins opposed in all of the Am–Am pairs at 7.23 Å and half at 7.27 Å", "energy_meV_per_magnetic_atom": 2.6}, {"order": "spins opposed in none of the Am–Am pairs at 7.23 Å and all at 7.27 Å", "energy_meV_per_magnetic_atom": 4.6}]}, "ground_state": {"method": "r²SCAN", "program": "dft", "energy_above_hull_meV_per_atom": 39}, "notes_on_the_results": {"notes": ["By their coarse meshes of k-points, the list's energies can be several meV off.", "The runs in the list of orders had another structure, spin state or filling of the orbitals than the ground state, so their energies don't measure the coupling of its spins.", "This is the lowest state found from 11 collinear starts. The list's distances and energies, per Am, are from rougher runs with fewer k-points, on one structure close to the final one. With the two compared states relaxed and with the full k-points, the best other state lies 2.3 meV per Am higher.", "Parallel spins gain 286 meV per Am on leaving the crystal's symmetry, under which the electrons share a degenerate level's orbitals equally. That comes from filling some of those orbitals rather than others, together with the distortion, and mostly from the filling if the atoms hardly move.", "Spin–orbit coupling, which the search of orders leaves out, splits an f shell's levels by itself, so the real crystal may gain nothing by distorting.", "A distortion to a lower symmetry strains the crystal by up to 0.7% and shifts atoms by up to 0.05 Å, which is averaged out in the structure that is given. Before that averaging, Am has 6 O (4 at 2.21 and 2 at 2.31 Å)."]}}